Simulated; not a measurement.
{"formula": "Ba3SrRu2O9", "space_group": "P-3m1", "property": "refractive index and optical absorption", "method": {"name": "r²SCAN by independent particles, moved to HSE06's gap, without excitons, local fields, phonons or spin–orbit coupling", "program": "dft", "known_error": "We have no test on magnets, and in our tests on 54 other crystals with direct gaps over 1.2 eV, it missed the refractive index measured below the gap by 3% on average."}, "notes": ["In a magnet one shift for all transitions is crude, and those within an ion's own shell, which colour many such crystals, are missing.", "The onsets share the error of HSE06's gap. In our one test on a magnet of a 4d or 5d metal HSE06's gap was about 2 eV wider than the measured one, and in 44 magnetic insulators of 3d metals it missed by 0.7 eV on average.", "The remaining notes are on the crystal's structure and ground state.", "r²SCAN can choose the wrong magnetic order, or give one to a crystal that really has none."], "caution": "The crystal's structure or ground state is in some doubt; see the notes after the results.", "values": {"refractive_index_at_long_wavelengths": 2.35, "electronic_permittivity": 5.51, "refractive_index_at_589_nm": 2.54, "birefringence_at_long_wavelengths": 0.008, "birefringence_at_589_nm": 0.005, "abbe_number": null, "onset_of_direct_absorption_at_1_per_μm_eV": 2.94, "onset_above_band_gap_eV": 0.34, "onset_of_direct_absorption_at_10_per_μm_eV": 3.06, "direct_absorption_at_589_nm_per_μm": 0, "efficiency_of_an_ideal_solar_cell_0.5_μm_thick_by_direct_absorption_percent": 5.3}, "structure": {"cell": {"a": 5.868, "c": 7.411}, "sites": [["Ba", "1a", 0, 0, 0], ["Ba", "2d", "1/3", "2/3", 0.3112], ["Sr", "1b", 0, 0, 0.5], ["Ru", "2d", "1/3", "2/3", 0.8428], ["O", "3e", 0.5, 0, 0], ["O", "6i", 0.1813, 0.8187, 0.6985]], "relaxed_in": "r²SCAN", "starting_structure": "a calculated one from the Alexandria database"}, "ground_state": {"method": "r²SCAN", "program": "dft", "energy_above_hull_meV_per_atom": 0, "magnetic_order": "antiferromagnetic"}, "notes_on_the_results": {"notes": ["Every transition is moved up by 1.32 eV, which makes the least direct gap 2.65 eV, as in HSE06. The band gap in HSE06 is 2.60 eV, and without phonons nothing is absorbed between the two.", "The transition across r²SCAN's least direct gap, at M, is forbidden or nearly so: its Kane energy 2|p|²/m is under 0.01 eV. No transition at that point up to 3.0 eV higher has a mean Kane energy of 1 eV.", "The polarisations' onsets lie close together: their spread, from where one reaches 1 per μm to where all do, is 0.05 eV.", "Up to 10 eV, the mean ε₂, smoothed by 0.1 eV, has 5 peaks, of which the lowest in energy and the most prominent are 9.8 at 3.2 eV, 6.2 at 4.4 eV, 5.3 at 6.0 eV and 6.6 at 7.6 eV.", "The mean index rises by 0.2359 from 656 to 486 nm, for an Abbe number of 6.5, which doesn't count, since the crystal absorbs at or near those wavelengths.", "Sunlight (AM1.5G) offers 5.0 mA/cm² above the band gap of 2.60 eV, of which a film 500 nm thick on a mirror, with no reflection at its front, absorbs 2.5. With only the radiative loss of a perfect absorber with that gap, a film's efficiency would be 5.3%.", "The remaining notes are on the crystal's structure and ground state.", "Without a U, the gap in r²SCAN of a compound with moments on an open d shell can be several times too narrow.", "The ground state leaves out spin–orbit coupling, which is strong on Ru, and can change or remove the moments, and with them the order and any gap."]}, "run_times": {"this_property": ["HSE06 single point with band energies (15 atoms, 36 k-points, bands at 3 k-points, spin-polarised): 52 s on 16 vCPUs (AMD EPYC).", "r²SCAN single point with independent-particle optics (15 atoms, 240 k-points, 140 bands, k·p interpolation between the k-points, spin-polarised): 54 s on 16 vCPUs (AMD EPYC).", "r²SCAN single point with independent-particle optics (15 atoms, 240 k-points, 1 k-point for the optics, 50 empty bands, spin-polarised): 33 s on 16 vCPUs (AMD EPYC).", "Together these used 37 vCPU-minutes."]}}